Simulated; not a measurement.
{"formula": "CeNiAl", "space_group": "P-62m", "property": "relaxed structure and formation energy", "method": {"name": "r²SCAN", "program": "dft", "known_error": "On alloys and other crystals with few anions or none in our tests, it missed measured formation enthalpies by 0.05 eV per atom and volumes by 1.5% on average."}, "notes": ["A learned potential took the relaxation's first steps, and DFT finished it. No distortion of lower symmetry was looked for, except any that an order of spins or orbitals brings, so the crystal may be unstable against one.", "The hull is built from a list of measured and predicted phases of these elements, in the same method. Most of those were relaxed by a learned potential and then loosely by DFT, which in a few left the potential's cell as it was.", "In our tests the cohesive energies of 22 transition metals missed by 0.4 eV per atom on average, and a compound carries its elements' errors in proportion.", "The states at the Fermi level are averaged over about 0.1 eV.", "A label such as Ni1 counts that element's sites, in the structure's order.", "The formation energy is relative to fcc Ce, ferromagnetic fcc Ni and fcc Al.", "r²SCAN leaves the 4f electron of trivalent Ce at the Fermi level, which can make an insulator a metal. A partly filled 4f shell has several states in r²SCAN, and a calculation can end in one that is up to 0.1 eV per atom above the lowest."], "structure": {"cell": {"a": 6.88, "c": 4.01}, "sites": [["Ce", "3f", 0.4251, 0, 0], ["Ni", "1a", 0, 0, 0], ["Ni", "2d", "1/3", "2/3", 0.5], ["Al", "3g", 0.77, 0, 0.5]], "relaxed_in": "r²SCAN", "before_relaxation": {"source": "a calculated one from the Materials Project", "space_group": "P-62m", "cell": {"a": 6.866, "c": 4.02}, "sites": [["Ce", "3f", 0.4246, 0, 0], ["Ni", "1a", 0, 0, 0], ["Ni", "2d", "1/3", "2/3", 0.5], ["Al", "3g", 0.7698, 0, 0.5]]}}, "values": {"formation_energy_eV_per_atom": -0.545, "energy_above_hull_meV_per_atom": 0, "cohesive_energy_eV_per_atom": 4.62, "band_gap_eV": 0.0, "states_at_fermi_level_per_eV_per_atom": 0.64, "unenhanced_sommerfeld_coefficient_mJ_per_K2_per_mol_of_atoms": 1.5, "density_g_per_cm3": 6.84, "volume_Å3_per_atom": 18.27, "magnetic_order": "none", "dimensions_of_bonding": 3, "is_polar": false, "nearest_neighbours_Å": {"Ni–Al": 2.55, "Ce–Ni": 2.87}, "neighbours": {"Ce": "5 Ni (4 at 2.87 and 1 at 2.92 Å), 6 Al (2 at 3.11 and 4 at 3.23 Å) and 4 Ce at 3.55 Å", "Ni1": "6 Al at 2.55 Å and 3 Ce at 2.92 Å", "Ni2": "3 Al at 2.72 Å and 6 Ce at 2.87 Å", "Al": "4 Ni (2 at 2.55 and 2 at 2.72 Å), 2 Al at 2.74 Å and 6 Ce (2 at 3.11 and 4 at 3.23 Å)"}, "shortest_distances_of_other_pairs_Å": {"Ni–Ni": 3.97}, "lowest_mixture_of_other_formulas": [{"formula": "CeNi2Al3", "space_group": "Cmcm", "share_of_atoms": 0.5, "formation_energy_eV_per_atom": -0.627, "structure_is_by_analogy": true}, {"formula": "Ce2NiAl", "space_group": "P6_3cm", "share_of_atoms": 0.333, "formation_energy_eV_per_atom": -0.417, "structure_is_by_analogy": true}, {"formula": "CeNi", "space_group": "Fd-3m", "share_of_atoms": 0.167, "formation_energy_eV_per_atom": -0.386, "structure_is_from": "Alexandria"}], "energy_above_that_mixture_meV_per_atom": -28}, "notes_on_the_results": {"notes": ["Learned potentials relaxed some other structures of this formula and put them higher, and DFT didn't calculate them, so one may still be lower. The nearest are in space groups Pnma and C2/m, and are estimated to lie about 10 and 35 meV per atom higher.", "The relaxed crystal is itself among the listed phases, one from the Materials Project, and the Materials Project or the COD lists a sample in its space group.", "No lower state came from starting with parallel or opposed spins."]}, "run_times": {"relaxation_and_ground_state": ["r²SCAN single point, 11 runs: from 25 s (9 atoms, 225 k-points, light settings) to 3.5 min (9 atoms, 225 k-points, spin-polarised, light settings) on 4 vCPUs (AMD EPYC), summing to 14 min.", "r²SCAN single point, 3 runs (18 atoms, spin-polarised, light settings): from 89 s to 2.0 min (both of those: 180 k-points) on 16 vCPUs (AMD EPYC), summing to 5.3 min.", "r²SCAN relaxation (9 atoms, 360 k-points, 6 steps): 50 s on 16 vCPUs (AMD EPYC).", "r²SCAN single point with band energies (9 atoms, 360 k-points, bands at 134 k-points): 20 s on 16 vCPUs (AMD EPYC).", "Together these used 2.6 vCPU-hours."]}}